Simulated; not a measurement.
{"formula": "Zn2NiSbO6", "space_group": "P2_1/m", "property": "orbital make-up of the electronic states", "method": {"name": "r²SCAN+U (U = 2.4 eV on Ni), with Löwdin's projections of the states", "program": "our DFT code", "known_error": "In our tests on eleven compounds of Cr to Ni, VASP's U, which acts on other orbitals than our DFT code's, gave the d states 1 to 9 points more of the valence edge, in one made the lowest empty state another band's, and moved the d states' centre up by up to 0.4 eV and the anion's p down by up to 0.6 in the five where those were compared, while another choice of orbitals often changes a share by 10 to 60% of itself."}, "notes": ["Our DFT code projects the states on free atoms' orbitals, made orthogonal by Löwdin's method, and our own script averages over energy, so counts and shares are approximate.", "A shell's centre is the mean energy of the middle 80% of its filled states, over all its element's atoms, and its marks are the means around their 10% and 90% points. Its count includes its share of the bonds, so a formally empty shell has one too.", "What a shell has below the lowest energy that is counted, as in the 2s bands of N, O and F, is left out, so its count can be short.", "In our tests against measurement (in arXiv:1505.05245 and arXiv:2007.11150), r²SCAN put the d states of Zn and Cd 1.6 to 3.2 eV too high.", "Energies are from the valence-band top, and states are counted down to −12 eV, or −17 for Zn 3d and Sb 5s. A shell may have gaps between its marks, so its centre is a mean and needn't be a level. Weight in a distant band can pull a mark far out, and the centre too.", "The U lowers the filled states of the shell that it acts on and raises the empty ones, so these figures depend on its size.", "The shares of the highest filled and the lowest empty state are means over any states that are degenerate with them. Those within 0.3 eV can differ, since a flatter band nearby can outweigh that state.", "The rest of the states lies in shells that aren't named, such as most elements' outer s, or in no orbital, as between the atoms. Most metals' empty p shells aren't projected on, so their neighbours' counts and shares take in part of that weight.", "These states are calculated without spin–orbit coupling, which would split Sb 5p.", "The remaining notes are on the crystal's structure and ground state.", "In our tests on oxides, the gap in r²SCAN with a U missed measured ones by 0.5 eV on average, and was about as often too wide as too narrow.", "r²SCAN+U can choose the wrong magnetic order, or give one to a crystal that really has none."], "caution": "The crystal's structure or ground state is in some doubt; see the notes after the results.", "values": {"filled_shells": {"Zn 3d": {"electrons_per_atom": 9.9, "centre_eV": -4.63, "lower_mark_eV": -5.7, "upper_mark_eV": -2.7}, "Ni 3d": {"electrons_per_atom": 8.0, "centre_eV": -3.33, "lower_mark_eV": -5.6, "upper_mark_eV": -1.2}, "Sb 5s": {"electrons_per_atom": 0.7, "centre_eV": -8.57, "lower_mark_eV": -9.2, "upper_mark_eV": -5.2}, "Sb 5p": {"electrons_per_atom": 1.1, "centre_eV": -5.32, "lower_mark_eV": -6.8, "upper_mark_eV": -2.4}, "O 2p": {"electrons_per_atom": 5.1, "centre_eV": -3.0, "lower_mark_eV": -6.2, "upper_mark_eV": -0.6}}, "shares_within_0.3_eV_of_the_valence_band_top_percent": {"O 2p": 78, "Ni 3d": 14, "Zn 3d": 5, "the rest": 2}, "shares_within_0.3_eV_of_the_conduction_band_bottom_percent": {"O 2p": 61, "Ni 3d": 30, "Zn 3d": 2, "Sb 5p": 1, "the rest": 5}, "shares_of_the_highest_filled_state_percent": {"O 2p": 79, "Ni 3d": 16, "Zn 3d": 3, "the rest": 2}, "shares_of_the_lowest_empty_state_percent": {"O 2p": 57, "Ni 3d": 34, "Zn 3d": 2, "Sb 5p": 1, "the rest": 6}}, "structure": {"cell": {"a": 5.186, "b": 7.522, "c": 5.219, "beta": 93.46}, "sites": [["Zn", "2e", 0.0174, 0.25, 0.5341], ["Zn", "2e", 0.5568, 0.25, 0.0203], ["Ni", "2a", 0, 0, 0], ["Sb", "2d", 0.5, 0, 0.5], ["O", "2e", 0.4152, 0.25, 0.6268], ["O", "2e", 0.9199, 0.25, 0.8941], ["O", "4f", 0.1895, 0.5698, 0.6642], ["O", "4f", 0.3204, 0.0624, 0.1674]], "relaxed_in": "r²SCAN+U (U = 2.4 eV on Ni)", "starting_structure": "a calculated one from the Alexandria database"}, "ground_state": {"method": "r²SCAN+U", "program": "our DFT code", "energy_above_hull_meV_per_atom": 134, "magnetic_order": "antiferromagnetic", "kind_of_order_is_decided_in_this_method": false}, "notes_on_the_results": {"notes": ["The remaining notes are on the crystal's structure and ground state.", "The magnetic order is undecided, since the lowest states are too close to rank with confidence.", "The electrons with a U may settle in several states, and this is the lowest that a search found in this cell.", "The ground state's band edges weren't searched for again with spin–orbit coupling, so its gap with that may be too wide."]}, "run_times": {"this_property": ["Our DFT code, r²SCAN+U single point with density of states (40 atoms, 5×5×5 k-mesh, 8×8×8 k-mesh for the density of states, spin-polarised): 3.4 min on 16 vCPUs (AMD EPYC)."]}}